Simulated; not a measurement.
{"formula": "K2CeUS4", "space_group": "P2/m", "property": "magnetic ground state among collinear orders", "method": {"name": "r²SCAN+rVV10", "program": "dft", "known_error": "On compounds of Ce, Yb and the actinides in our tests, it told rightly whether a magnet has a net moment or is an antiferromagnet in 29 of 41, and gave moments to 30 of 43 that have no magnetic order. Its competing phases and elements may have used any of our builds. Put on one zero, their energies agreed within 0.13 meV per atom in nine of ten, but about one magnetic run in fifty ended in another state."}, "notes": ["The moments are spins alone, and a site's is that within a sphere whose radius is about 0.4 of its atom's shortest bond.", "The values with spin–orbit coupling rest on a further run, with no atom moved and the spins started along c. All the others leave it out. A small change in Ce's spin doesn't show that the coupling matters little.", "The polarisation is averaged over about 0.1 eV.", "r²SCAN leaves the 4f electron of trivalent Ce at the Fermi level, which can make an insulator a metal. A partly filled 4f shell has several states in r²SCAN, and a calculation can end in one that is up to 0.1 eV per atom above the lowest.", "A partly filled 5f shell has several states in r²SCAN, and a calculation can end in one that is up to 0.1 eV per atom above the lowest, with another gap and another ranking of the magnetic orders.", "The moments on uranium are the spins alone, without the orbital moment, which opposes the spin and is usually as large or larger. The real moments on uranium, and their order, may be quite different, or they may vanish.", "r²SCAN+rVV10 can give a metal moments that are too large, or that the real one lacks, and can choose the wrong order.", "The moment on Ce is the spin alone, without the orbital moment, which opposes the spin and is usually larger."], "caution": "Some of these results are doubtful; see the notes after them.", "values": {"magnetic_order": "ferromagnetic", "kind_of_order_is_decided_in_this_method": false, "net_moment_μB_per_formula_unit": 4.0, "magnetisation_T": 0.21, "site_moments_μB": {"Ce": 1.05, "U": 2.55}, "spin_polarisation_at_fermi_level_percent": 100, "whole_band_gap_of_the_insulating_spin_eV": 3.16, "with_spin_orbit": {"sizes_of_spin_moments_μB": {"Ce": 1.04, "U": 2.4}, "net_spin_moment_μB_per_formula_unit": 3.88}, "without_it_on_the_same_k_points": {"sizes_of_spin_moments_μB": {"Ce": 1.05, "U": 2.55}, "net_spin_moment_μB_per_formula_unit": 4.0}, "list_of_orders_from_another_structure_or_filling": [{"order": "spins opposed in all of the U–U pairs at 4.17 Å, all at 7.21 Å, none of the Ce–Ce pairs at 7.68 Å and half of the Ce–U pairs at 4.17 Å", "energy_meV_per_magnetic_atom": -89}, {"order": "spins opposed in all of the U–U pairs at 4.17 Å, all at 7.21 Å, all of the Ce–Ce pairs at 7.68 Å and half of the Ce–U pairs at 4.17 Å", "energy_meV_per_magnetic_atom": -89}, {"order": "spins opposed in all of the U–U pairs at 4.17 Å, none at 7.21 Å, none of the Ce–Ce pairs at 7.68 Å and half of the Ce–U pairs at 4.17 Å", "energy_meV_per_magnetic_atom": -80}, {"order": "parallel spins", "energy_meV_per_magnetic_atom": 0}, {"order": "Ce opposed to U (spins opposed in none of the U–U pairs at 4.17 Å, none at 7.21 Å, none of the Ce–Ce pairs at 7.68 Å and all of the Ce–U pairs at 4.17 Å)", "energy_meV_per_magnetic_atom": 18.5}]}, "structure": {"cell": {"a": 7.239, "b": 4.174, "c": 7.665, "beta": 108.29}, "sites": [["K", "1a", 0, 0, 0], ["K", "1e", 0.5, 0.5, 0], ["Ce", "1f", 0, 0.5, 0.5], ["U", "1g", 0.5, 0, 0.5], ["S", "2m", 0.2414, 0, 0.7106], ["S", "2n", 0.2675, 0.5, 0.2908]], "relaxed_in": "r²SCAN+rVV10", "starting_structure": "a calculated one from the Alexandria database"}, "ground_state": {"method": "r²SCAN+rVV10", "program": "dft", "energy_above_hull_meV_per_atom": 0}, "notes_on_the_results": {"notes": ["By their coarse meshes of k-points, the list's energies can be several meV off.", "The runs in the list of orders had another structure, spin state or filling of the orbitals than the ground state, so their energies don't measure the coupling of its spins.", "The magnetic order is undecided, since an order that lay near or below parallel spins in rougher runs has no final run on this structure. The values are for the lowest that has one.", "This is the lowest state found from 11 collinear starts. The list's distances and energies, per Ce or U atom, are from rougher runs with fewer k-points, on the structure to which parallel spins first relaxed. With the two compared states relaxed and with the full k-points, the best other state, with Ce opposed to U, lies 14.8 meV per Ce or U atom higher. The list leaves out further states, from −50 up.", "Parallel spins gain 50 meV per Ce or U atom in another structure, to which an opposed order led. Much of that gain may come from another filling of the f orbitals, and not from the atoms' moves.", "Another order, which lay 1.4 meV per Ce or U atom below parallel spins in the rougher runs, has no final run on this state's structure. So their lead may be smaller.", "The list's differences are far larger than the final runs', so its states probably have other fillings of the orbitals, and those differences aren't couplings of the spins.", "It is a half-metal, with its gap in the minority spin. r²SCAN puts the filled 5f levels of uranium too high and the empty ones too low, which can close a gap, and then makes its magnetic order and spin polarisation unreliable.", "The ground state's bands, in r²SCAN+rVV10, touch or overlap only slightly, and that functional can close a real gap.", "Spin–orbit coupling takes the ground state's density of states at the Fermi level from 0.03 to 0.08 per eV per atom."]}}